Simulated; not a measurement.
{"formula": "YbOs2P2", "space_group": "I4/mmm", "property": "plasma frequency and Fermi velocity", "method": {"name": "r²SCAN", "program": "The DFT code and BoltzTraP2 26.3.1", "known_error": "In our tests on 28 metals, its plasma frequencies missed the measured ones by 13% in the median and were mostly too high, most of all in the magnets Fe and FeSn, at 1.7 and 2.6 times the measured."}, "notes": ["BoltzTraP2 interpolated the bands from 264 irreducible k-points. The sums over the Fermi surface are at 300 K, without spin–orbit coupling. The plasma frequency is Drude's, unscreened. All electrons are taken to have one mean free path λ, which isn't calculated. Correlations that make electrons heavier are left out.", "The remaining notes are on the crystal's structure and ground state.", "r²SCAN binds trivalent Yb too weakly, by about 0.6 eV for each Yb atom beyond its usual error, and divalent YbCl₂ by 0.4, in our tests against measurement. It also puts Yb's filled 4f levels too high, which narrows the gap of a compound of divalent Yb or closes it."], "caution": "The crystal's structure or ground state is in some doubt; see the notes after the results.", "values": {"plasma_frequency_eV": 3.85, "rms_fermi_velocity_1e5_m_per_s": 4.42, "resistivity_times_mean_free_path_1e-16_ohm_m2": 15.1, "lowest_plasma_frequency_eV": 3.37, "highest_plasma_frequency_eV": 4.66, "resistivity_times_mean_free_path_along_best_axis_1e-16_ohm_m2": 10.3, "resistivity_times_mean_free_path_along_worst_axis_1e-16_ohm_m2": 19.8}, "structure": {"cell": {"a": 4.07, "c": 9.493}, "sites": [["Yb", "2a", 0, 0, 0], ["Os", "4d", 0, 0.5, 0.25], ["P", "4e", 0, 0, 0.3723]], "relaxed_in": "r²SCAN", "starting_structure": "a calculated one from the Open Quantum Materials Database"}, "ground_state": {"method": "r²SCAN", "program": "dft", "energy_above_hull_meV_per_atom": 0, "magnetic_order": "none"}, "notes_on_the_results": {"notes": ["The plasma frequency is 3.37 eV in the ab plane and 4.66 along c, with a root mean square of 3.85. On their own k-mesh, these sums have 0.46 states per eV and atom at the Fermi level.", "The resistivity times λ is 19.8 × 10⁻¹⁶ Ω m² in the ab plane and 10.3 along c, with a harmonic mean of 15.1.", "The remaining notes are on the crystal's structure and ground state.", "Spin–orbit coupling takes the ground state's density of states at the Fermi level from 0.46 to 0.72 per eV per atom. So large a change may come from a sharp peak, and is then unreliable."]}, "run_times": {"this_property": ["r²SCAN single point with band energies, 3 runs (5 atoms, 600 k-points): from 6 s (bands at 100 k-points) to 9 s (bands at 320 k-points) on 4 vCPUs (AMD EPYC), summing to 23 s.", "BoltzTraP2, band interpolation and Boltzmann transport, 2 runs (5 atoms, 8 bands): 8 s (100 irreducible k-points) and 8 s (264 irreducible k-points) on 4 vCPUs (AMD EPYC).", "Together these used 2.6 vCPU-minutes."]}}